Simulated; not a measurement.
{"formula": "Mo3Pd2N", "space_group": "P4_132", "property": "dilute substitutional solute", "of": {"solute": "Al"}, "method": {"name": "r²SCAN supercell, relaxed in a fixed cell and corrected for its strain", "program": "dft", "known_error": "In pure non-magnetic metals, plain r²SCAN missed 22 measured heats of solution by 0.13 eV on average and up to 0.5, 32 changes of volume by 0.6 Å³ and up to 3.8, with transition metals' the worst, and 18 bindings with a vacancy by 0.07 eV and up to 0.2, and all three heats at saturation were 0.3 to 0.7 eV too high; no compound was checked."}, "notes": ["One atom of Al took the place of one of Pd or Mo or N in a supercell of 48 atoms that repeats every 9.6 Å, and the atoms were relaxed in the fixed cell. Each of three unlike sites was calculated."], "caution": "Some of these results are doubtful; see the notes after them.", "structure": {"cell": {"a": 6.823}, "sites": [["Mo", "12d", 0.125, 0.2019, 0.4519], ["Pd", "8c", 0.0601, 0.0601, 0.0601], ["N", "4a", 0.375, 0.375, 0.375]], "relaxed_in": "r²SCAN", "starting_structure": "a measured one from the Crystallography Open Database"}, "values": {"replaces": "Pd", "heat_of_solution_from_its_element_eV": -1.62, "chemical_potential_of_the_replaced_atom_for_that_heat_from_its_element_eV": -0.17, "heat_of_solution_at_saturation_eV": 0.55, "change_of_volume_Å3_per_solute_atom": 0.1}, "ground_state": {"method": "r²SCAN", "program": "dft", "energy_above_hull_meV_per_atom": 0, "magnetic_order": "none"}, "notes_on_the_results": {"notes": ["Its heat of solution on Pd is −1.62 eV, counted from fcc Al (space group Fm-3m), so dissolving it gives off heat. That is for the growth of the host that favours the solute most, with a chemical potential, counted from the element at 0 K, of −0.17 eV for Pd, in equilibrium with elemental Mo and solid Mo₅N₆ (structure by analogy). The heat would be −0.20 eV on Mo and 3.65 eV on N, in the growth that favours each. So those differences needn't be site preferences. The Al prefers the site of Pd to that of Mo by 1.50 eV where the host is grown poorest in Pd, the site of Pd to that of Mo by 1.33 eV where it is poorest in Mo, and the site of Pd to that of Mo by 1.45 eV where it is poorest in N. At saturation the heat on Pd is 0.55 eV, with chemical potentials, counted from the elements at 0 K, of −2.16 eV for Al and −0.16 eV for Pd, in equilibrium with elemental Mo, solid AlN from the Materials Project and solid Pd₂Al from the Materials Project. The higher the heat at saturation, the less dissolves.", "With the Al on Pd, relaxing moves the nearest atoms: 3 Pd by 0.13 Å inwards; 9 Mo by 0.02 Å outwards on average. The Al ends 0.10 Å off the site, and as nearest neighbours has 3 Pd at 2.42 Å and 9 Mo at 2.82 to 2.96 Å. By the cell's stress and the host's bulk modulus, each atom of Al would hardly change the crystal's volume, by 0.1 Å³. This state has no moments, and no run started with one on the solute.", "On Mo the Al would change the volume by −0.2 Å³, and has 2 N at 2.19 Å. On N it would change the volume by +15.7 Å³, ends 0.54 Å off the site, and has 6 Mo at 2.30 to 2.50 Å and 2 Pd at 2.70 Å.", "No site between the atoms was calculated. Each cell was relaxed again after the Al had been pushed 0.3 Å off its place, so that no symmetry could hold it. That lowered the cell's energy by 0.14 eV for the lone Al on N, and the results above are for that form. A lower form may still have been missed. Zero-point motion and the entropy of vibrations are left out."]}, "run_times": {"this_property": ["Choice of a supercell: 2 s on 16 vCPUs (AMD EPYC).", "r²SCAN single point, 11 runs: from 16 s (24 atoms, 432 k-points) to 3.3 min (48 atoms, 6×6×6 k-mesh) on 16 vCPUs (AMD EPYC), summing to 13 min.", "r²SCAN relaxation in a fixed cell, 10 runs (48 atoms, 3×3×3 k-mesh): from 16 s (4 steps) to 83 s (8 steps) on 16 vCPUs (AMD EPYC), summing to 7.6 min.", "Together these used 5.4 vCPU-hours.", "Its runs, timed or not, include those on the perfect crystal, but not any shared ones behind its elements' energies and its competing phases."]}}